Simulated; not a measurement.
{"formula": "YRh2Si2", "space_group": "I4/mmm", "property": "plasma frequency and Fermi velocity", "method": {"name": "r²SCAN", "program": "The DFT code and BoltzTraP2 26.3.1", "known_error": "In our tests on 28 metals, its plasma frequencies missed the measured ones by 13% in the median and were mostly too high, most of all in the magnets Fe and FeSn, at 1.7 and 2.6 times the measured."}, "notes": ["BoltzTraP2 interpolated the bands from 264 irreducible k-points. The sums over the Fermi surface are at 300 K, without spin–orbit coupling. The plasma frequency is Drude's, unscreened. All electrons are taken to have one mean free path λ, which isn't calculated. Correlations that make electrons heavier are left out."], "structure": {"cell": {"a": 4.041, "c": 9.949}, "sites": [["Y", "2a", 0, 0, 0], ["Rh", "4d", 0, 0.5, 0.25], ["Si", "4e", 0, 0, 0.3773]], "relaxed_in": "r²SCAN", "starting_structure": "a calculated one from the Materials Project"}, "values": {"plasma_frequency_eV": 4.33, "rms_fermi_velocity_1e5_m_per_s": 5.09, "resistivity_times_mean_free_path_1e-16_ohm_m2": 15.3, "lowest_plasma_frequency_eV": 3.76, "highest_plasma_frequency_eV": 5.28, "resistivity_times_mean_free_path_along_best_axis_1e-16_ohm_m2": 10.9, "resistivity_times_mean_free_path_along_worst_axis_1e-16_ohm_m2": 19.0}, "ground_state": {"method": "r²SCAN", "program": "dft", "energy_above_hull_meV_per_atom": 0, "magnetic_order": "none"}, "notes_on_the_results": {"notes": ["The plasma frequency is 3.76 eV in the ab plane and 5.28 along c, with a root mean square of 4.33.", "The resistivity times λ is 19.0 × 10⁻¹⁶ Ω m² in the ab plane and 10.9 along c, with a harmonic mean of 15.3."]}, "run_times": {"this_property": ["r²SCAN single point with band energies, 3 runs (5 atoms, 576 k-points): from 9 s (bands at 89 k-points) to 14 s (bands at 264 k-points) on 4 vCPUs, summing to 33 s.", "BoltzTraP2, band interpolation and Boltzmann transport, 2 runs (5 atoms, 3 bands): 7 s (89 irreducible k-points) and 8 s (264 irreducible k-points) on 4 vCPUs (Intel Xeon).", "Together these used 3.2 vCPU-minutes."]}}